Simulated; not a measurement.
{"formula": "PrAlH6", "space_group": "R-3m", "property": "orbital make-up of the electronic states", "method": {"name": "r²SCAN, with Löwdin's projections of the states", "program": "our DFT code", "known_error": "In our tests on 61 crystals, our DFT code and VASP agreed within 0.05 eV on a centre and 1 point on a share nine times in ten, but another choice of orbitals often changes a share by 10 to 60% of itself, and typically moves a centre by 0.1 eV, or by 0.3 for an early metal's d and 0.7 for a metal's p."}, "notes": ["Our DFT code projects the states on free atoms' orbitals, made orthogonal by Löwdin's method, and our own script averages over energy, so counts and shares are approximate.", "A shell's centre is the mean energy of the middle 80% of its filled states, over all its element's atoms, and its marks are the means around their 10% and 90% points. Its count includes its share of the bonds, so a formally empty shell has one too.", "Energies are from the valence-band top, and states are counted down to −12 eV, or −17 for Pr 5d and Al 3p. A shell may have gaps between its marks, so its centre is a mean and needn't be a level. Weight in a distant band can pull a mark far out, and the centre too.", "The shares of the highest filled and the lowest empty state are means over any states that are degenerate with them. Those within 0.3 eV can differ, since a flatter band nearby can outweigh that state.", "The rest of the states lies in shells that aren't named, such as most elements' outer s, or in no orbital, as between the atoms. Most metals' empty p shells aren't projected on, so their neighbours' counts and shares take in part of that weight.", "The d shell of Pr is wide enough to take in part of the neighbours' states, so its weight in the filled states can be too high.", "The remaining notes are on the crystal's structure and ground state.", "Pr is calculated as trivalent, with its 4f electrons held in the core, so their moment and levels are left out. Its PAW file is pslibrary's, regenerated with an added f projector that was set by agreement with VASP.", "The gap in r²SCAN is usually too narrow, but the 4f levels that are left out, above all Pr's and Tb's, can really lie inside a wide gap, and make the real one narrower still."], "values": {"filled_shells": {"Pr 5d": {"electrons_per_atom": 1.8, "centre_eV": -2.66, "lower_mark_eV": -5.3, "upper_mark_eV": -0.7}, "Al 3p": {"electrons_per_atom": 1.8, "centre_eV": -3.3, "lower_mark_eV": -4.7, "upper_mark_eV": -1.6}, "H 1s": {"electrons_per_atom": 1.2, "centre_eV": -2.69, "lower_mark_eV": -6.1, "upper_mark_eV": -0.6}}, "shares_within_0.3_eV_of_the_valence_band_top_percent": {"H 1s": 88, "Pr 5d": 7, "Al 3p": 1, "the rest": 4}, "shares_within_0.3_eV_of_the_conduction_band_bottom_percent": {"Pr 5d": 85, "H 1s": 2, "Al 3p": 1, "the rest": 13}, "shares_of_the_highest_filled_state_percent": {"H 1s": 94, "the rest": 6}, "shares_of_the_lowest_empty_state_percent": {"Pr 5d": 73, "H 1s": 2, "the rest": 25}}, "structure": {"cell": {"a": 6.474, "c": 6.234}, "sites": [["Pr", "3a", 0, 0, 0], ["Al", "3b", 0, 0, 0.5], ["H", "18h", 0.1186, 0.8814, 0.6747]], "relaxed_in": "r²SCAN", "starting_structure": "a calculated one from the Materials Project"}, "ground_state": {"method": "r²SCAN", "program": "our DFT code", "energy_above_hull_meV_per_atom": 0, "magnetic_order_without_4f_moments": "none"}, "run_times": {"this_property": ["Our DFT code, r²SCAN single point with density of states (8 atoms, 6×6×6 k-mesh, 13×13×13 k-mesh for the density of states): 8 s on 4 vCPUs (AMD EPYC)."]}}